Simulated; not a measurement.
{"formula": "Na2PdO2", "space_group": "Cmc2_1", "property": "relaxed structure and formation energy", "method": {"name": "r²SCAN", "program": "dft", "known_error": "On oxides and halides in our tests, it missed measured formation enthalpies by 0.07 eV per atom and volumes by 1% on average. Its competing phases and elements may have used any of our builds. Put on one zero, their energies agreed within 0.13 meV per atom in nine of ten, but about one magnetic run in fifty ended in another state."}, "notes": ["A learned potential took the relaxation's first steps, and DFT finished it. No distortion of lower symmetry was looked for, except any that an order of spins or orbitals brings, so the crystal may be unstable against one.", "The hull is built from a list of measured and predicted phases of these elements, in the same method. Most of those were relaxed by a learned potential and then loosely by DFT, which in a few left the potential's cell as it was.", "In our tests the cohesive energies of 22 transition metals missed by 0.4 eV per atom on average, and a compound carries its elements' errors in proportion.", "A label such as Na1 counts that element's sites, in the structure's order.", "The formation energy is relative to bcc Na, fcc Pd (ferromagnetic in r²SCAN, unlike the real metal; the moments lower that metal by about 10 meV per Pd atom) and O₂ molecules.", "In our tests on compounds of Rh, Ir, Pd, Pt or Au with oxygen or a halogen, the gap in r²SCAN was typically 30 to 50% narrower than HSE06's, which may itself be too wide."], "values": {"formation_energy_eV_per_atom": -1.228, "energy_above_hull_meV_per_atom": 8, "cohesive_energy_eV_per_atom": 3.61, "band_gap_eV": 1.87, "gap_is_direct": false, "least_direct_gap_eV": 2.29, "density_g_per_cm3": 4.75, "volume_Å3_per_atom": 12.88, "magnetic_order": "none", "dimensions_of_bonding": 3, "is_polar": true, "nearest_neighbours_Å": {"Pd–O": 2.04, "Na–O": 2.3}, "neighbours": {"Na1": "4 O (1 at 2.30, 2 at 2.33 and 1 at 2.37 Å) [NaO₄, with angles of 81, 101, 119 and 127°]", "Na2": "5 O (2 at 2.32, 1 at 2.50 and 2 at 2.62 Å) [distorted NaO₅ square pyramid]", "Pd": "4 O (2 at 2.04 and 2 at 2.05 Å) [PdO₄ square, angles 85 to 96°]", "O1": "2 Pd at 2.04 Å (96° apart) and 4 Na (1 at 2.30, 2 at 2.32 and 1 at 2.37 Å)", "O2": "2 Pd at 2.05 Å (95° apart) and 5 Na (2 at 2.33, 1 at 2.50 and 2 at 2.62 Å)"}, "shortest_distances_of_other_pairs_Å": {"Na–Pd": 2.82, "Na–Na": 2.94, "Pd–Pd": 3.02}, "lowest_mixture_of_other_formulas": [{"formula": "Na2PdO3", "space_group": "Fddd", "share_of_atoms": 0.6, "formation_energy_eV_per_atom": -1.252, "structure_is_by_analogy": true}, {"formula": "Na2O", "space_group": "Fm-3m", "share_of_atoms": 0.3, "formation_energy_eV_per_atom": -1.356, "structure_is_from": "the Materials Project"}, {"formula": "Pd", "share_of_atoms": 0.1}], "energy_above_that_mixture_meV_per_atom": -70}, "measured": ["Measured on Na2PdO2 (orthorhombic): density 4.6 g/cm³ (X-ray density, X-ray diffraction)."], "structure": {"cell": {"a": 3.024, "b": 10.23, "c": 8.329}, "sites": [["Na", "4a", 0, 0.1028, 0], ["Na", "4a", 0, 0.3492, 0.1818], ["Pd", "4a", 0, 0.3782, 0.8447], ["O", "4a", 0, 0.0111, 0.2527], ["O", "4a", 0, 0.2306, 0.444]], "relaxed_in": "r²SCAN", "before_relaxation": {"source": "a calculated one from the Open Quantum Materials Database", "space_group": "Cmc2_1", "cell": {"a": 3.053, "b": 10.183, "c": 8.403}, "sites": [["Na", "4a", 0, 0.1006, 0], ["Na", "4a", 0, 0.3479, 0.1828], ["Pd", "4a", 0, 0.3775, 0.8455], ["O", "4a", 0, 0.0117, 0.2514], ["O", "4a", 0, 0.231, 0.448]]}}, "notes_on_the_results": {"notes": ["Through its 4 O, Na1 shares edges with 3 Na and 1 Pd, and corners with 8 Na (Na–O–Na 81 to 175°) and 6 Pd. Through its 5 O, Na2 shares edges with 5 Na and 2 Pd, and corners with 8 Na (Na–O–Na 93 to 144°) and 6 Pd. Through its 4 O, Pd shares edges with 3 Na and 2 Pd, and corners with 12 Na.", "The crystal lies 8 meV per atom above another structure of this formula, one built by analogy with a form of Na₂PtO₂, in space group Immm. That structure has a formation energy of −1.236 eV per atom and 13.4 Å³ per atom, and is listed with 5 atoms in its primitive cell. On its own mesh of k-points, that structure's gap is 1.6 eV in r²SCAN.", "No moments survive from a start with parallel spins.", "The band gap is indirect, from the zone-boundary point k = (0, 1, 0.5) to a point near k = (0.27, 0.95, 0.42). The least direct gap lies at a point near k = (0.37, 0, 0). Here k is in the reciprocal axes of the conventional cell."]}, "run_times": {"relaxation_and_ground_state": ["The learned potential PET-MAD, first guess at the structure, which DFT may not use (10 atoms): 13 s on 4 vCPUs (AMD EPYC).", "r²SCAN single point, 2 runs (10 atoms): 13 s (80 k-points, spin-polarised) and 16 s (288 k-points) on 4 vCPUs (Intel Xeon).", "r²SCAN relaxation (10 atoms, 80 k-points, 6 steps): 15 s on 4 vCPUs (Intel Xeon).", "r²SCAN single point with band energies, 3 runs (10 atoms, 80 k-points): from 10 s (bands at 15 k-points) to 16 s (bands at 101 k-points) on 4 vCPUs (Intel Xeon), summing to 37 s.", "Together these used 6.3 vCPU-minutes."]}}